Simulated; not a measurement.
{"formula": "Pd3Ga2Al8", "space_group": "Cmmm", "property": "plasma frequency and Fermi velocity", "method": {"name": "r²SCAN", "program": "The DFT code and BoltzTraP2 26.3.1", "known_error": "In our tests on 28 metals, its plasma frequencies missed the measured ones by 13% in the median and were mostly too high, most of all in the magnets Fe and FeSn, at 1.7 and 2.6 times the measured."}, "notes": ["BoltzTraP2 interpolated the bands from 432 irreducible k-points. The sums over the Fermi surface are at 300 K, without spin–orbit coupling. The plasma frequency is Drude's, unscreened. All electrons are taken to have one mean free path λ, which isn't calculated. Correlations that make electrons heavier are left out."], "values": {"plasma_frequency_eV": 4.11, "rms_fermi_velocity_1e5_m_per_s": 7.68, "resistivity_times_mean_free_path_1e-16_ohm_m2": 23.5, "lowest_plasma_frequency_eV": 3.65, "highest_plasma_frequency_eV": 4.56, "resistivity_times_mean_free_path_along_best_axis_1e-16_ohm_m2": 19.8, "resistivity_times_mean_free_path_along_worst_axis_1e-16_ohm_m2": 29.6}, "structure": {"cell": {"a": 8.425, "b": 12.241, "c": 4.223}, "sites": [["Pd", "2a", 0, 0, 0], ["Pd", "4h", 0.2489, 0, 0.5], ["Ga", "4i", 0, 0.2548, 0], ["Al", "4j", 0, 0.1288, 0.5], ["Al", "4j", 0, 0.3832, 0.5], ["Al", "8p", 0.2443, 0.3777, 0]], "relaxed_in": "r²SCAN", "starting_structure": "a calculated one from the Alexandria database"}, "ground_state": {"method": "r²SCAN", "program": "dft", "energy_above_hull_meV_per_atom": 88, "magnetic_order": "none"}, "notes_on_the_results": {"notes": ["The plasma frequency is 4.56 eV along c, 4.07 along a and 3.65 along b, with a root mean square of 4.11. On their own k-mesh, these sums have 0.18 states per eV and atom at the Fermi level.", "The resistivity times λ is 19.8 × 10⁻¹⁶ Ω m² along c, 23.1 along a and 29.6 along b, with a harmonic mean of 23.5."]}, "run_times": {"this_property": ["r²SCAN single point with band energies, 5 runs (13 atoms, 224 k-points): from 6 s (bands at 72 k-points) to 14 s (bands at 432 k-points) on 16 vCPUs (AMD EPYC), summing to 48 s.", "BoltzTraP2, band interpolation and Boltzmann transport, 3 runs (13 atoms, 7 bands): from 6 s (72 irreducible k-points) to 13 s (432 irreducible k-points) on 4 vCPUs (AMD EPYC), summing to 30 s.", "Together these used 15 vCPU-minutes."]}}